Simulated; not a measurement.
{"formula": "Na3(NO3)(SO4)·H2O", "space_group": "P2_1/m", "property": "relaxed structure and formation energy", "method": {"name": "r²SCAN+rVV10", "program": "dft", "known_error": "On layered crystals in our tests, it missed measured formation enthalpies by 0.08 eV per atom and volumes by 1.9% on average. Its competing phases and elements may have used any of our builds. Put on one zero, their energies agreed within 0.13 meV per atom in nine of ten, but about one magnetic run in fifty ended in another state."}, "notes": ["A learned potential took the relaxation's first steps, and DFT finished it. No distortion of lower symmetry was looked for, except any that an order of spins or orbitals brings, so the crystal may be unstable against one.", "The hull is built from a list of measured and predicted phases of these elements, in the same method. Most of those were relaxed by a learned potential and then loosely by DFT, which in a few left the potential's cell as it was.", "A label such as Na1 counts that element's sites, in the structure's order.", "Our list of phases has no other structure of this formula, so none was compared.", "The gap in r²SCAN+rVV10 is typically 20 to 30% too narrow, by our tests."], "structure": {"cell": {"a": 5.096, "b": 6.848, "c": 10.501, "beta": 102.79}, "sites": [["Na", "2e", 0.229, 0.25, 0.4013], ["Na", "4f", 0.3672, 0.0031, 0.7257], ["N", "2e", 0.0692, 0.25, 0.1194], ["H", "2e", 0.3202, 0.25, 0.9416], ["H", "2e", 0.6277, 0.25, 0.9407], ["S", "2e", 0.829, 0.25, 0.58], ["O", "2e", -0.0043, 0.25, 0.9978], ["O", "2e", 0.1277, 0.25, 0.6019], ["O", "2e", 0.3152, 0.25, 0.172], ["O", "2e", 0.4475, 0.25, 0.8848], ["O", "2e", 0.717, 0.25, 0.436], ["O", "2e", 0.8987, 0.25, 0.189], ["O", "4f", 0.2592, 0.5736, 0.3608]], "relaxed_in": "r²SCAN+rVV10", "before_relaxation": {"source": "a calculated one from the Materials Project", "space_group": "P2_1/m", "cell": {"a": 5.252, "b": 7.032, "c": 10.768, "beta": 102.67}, "sites": [["Na", "2e", 0.2283, 0.25, 0.4046], ["Na", "4f", 0.3666, 0.007, 0.7242], ["N", "2e", 0.0718, 0.25, 0.1195], ["H", "2e", 0.3357, 0.25, 0.9444], ["H", "2e", 0.6334, 0.25, 0.9397], ["S", "2e", 0.8215, 0.25, 0.5781], ["O", "2e", 0.0014, 0.25, 0.9995], ["O", "2e", 0.1144, 0.25, 0.6035], ["O", "2e", 0.3131, 0.25, 0.172], ["O", "2e", 0.4556, 0.25, 0.8859], ["O", "2e", 0.7197, 0.25, 0.4361], ["O", "2e", 0.9034, 0.25, 0.1879], ["O", "4f", 0.2689, 0.5768, 0.3658]]}}, "values": {"formation_energy_eV_per_atom": -1.496, "energy_above_hull_meV_per_atom": 4, "cohesive_energy_eV_per_atom": 4.08, "band_gap_eV": 3.81, "gap_is_direct": false, "least_direct_gap_eV": 3.84, "density_g_per_cm3": 2.28, "volume_Å3_per_atom": 11.91, "magnetic_order": "none", "dimensions_of_bonding": 2, "is_polar": false, "nearest_neighbours_Å": {"H–O": 0.97, "N–O": 1.25, "S–O": 1.47, "Na–O": 2.27}, "neighbours": {"Na1": "7 O at 2.27 to 2.71 Å", "Na2": "6 O at 2.31 to 2.49 Å [NaO₆ octahedron, angles 73 to 117°; 1 more O at 3.16 Å]", "N": "3 O at 1.25 Å", "H1 and H2": "1 O at 0.97 Å, facing 1 O at 1.84 to 1.88 Å (O–H···O 161 to 163°)", "S": "4 O (2 at 1.47 and 2 at 1.49 Å)", "O1": "1 N at 1.25 Å", "O2": "1 S at 1.49 Å and 3 Na (1 at 2.28 and 2 at 2.31 Å)", "O3 and O6": "1 N at 1.25 Å and 3 Na at 2.45 to 2.54 Å", "O4": "2 H at 0.97 Å (107° apart) and 2 Na at 2.35 Å (Na–O–Na 92°)", "O5": "1 S at 1.49 Å and 4 Na (2 at 2.40, 1 at 2.43 and 1 at 2.71 Å)", "O7": "1 S at 1.47 Å and 2 Na at 2.27 and 2.33 Å"}, "shortest_distances_of_other_pairs_Å": {"Na–N": 2.89, "Na–Na": 3.2}, "lowest_mixture_of_other_formulas": [{"formula": "Na2SO4", "space_group": "Fddd", "share_of_atoms": 0.467, "formation_energy_eV_per_atom": -2.009, "structure_is_from": "the Materials Project"}, {"formula": "NaNO3", "space_group": "R-3c", "share_of_atoms": 0.333, "formation_energy_eV_per_atom": -1.05, "structure_is_from": "the Materials Project"}, {"formula": "H2O", "space_group": "R-3", "share_of_atoms": 0.2, "formation_energy_eV_per_atom": -1.067, "structure_is_from": "the Materials Project"}], "energy_above_that_mixture_meV_per_atom": 4}, "measured": ["Measured: density 2.2 g/cm³ (darapskite, measured specific gravity).", "Measured: density 2.2 g/cm³ (darapskite, 293 K)."], "notes_on_the_results": {"notes": ["Through its 7 O, Na1 shares faces with 2 Na, edges with 2 Na, 1 N and 1 S, and corners with 4 Na and 3 S. Through its 6 O, Na2 shares faces with 2 Na, edges with 2 Na, and corners with 1 Na (Na–O–Na 109°), 2 N and 3 S. Through its 3 O, N shares an edge with 1 Na, and corners with 4 Na. Through its 4 O, S shares an edge with 1 Na, and corners with 9 Na.", "The strongest bonds, judged by their lengths, form layers, and the shortest contact between those is H–O at 1.84 Å. Between atoms other than H it is O–O at 2.78 Å.", "The formation energy is relative to bcc Na, N₂ molecules, H₂ molecules, orthorhombic S₈ and O₂ molecules.", "No moments survive from a start with parallel spins.", "The band gap is indirect, from the zone-boundary point k = (0, 0, 0.5) to a point near k = (0, 0.42, 0.5). The least direct gap lies at the zone-boundary point k = (0, 0, 0.5). Here k is in the reciprocal axes of the conventional cell."]}, "run_times": {"relaxation_and_ground_state": ["The learned potential PET-MAD, first guess at the structure, which DFT may not use (30 atoms): 16 s on 4 vCPUs (AMD EPYC).", "r²SCAN+rVV10 single point (30 atoms, 30 k-points, spin-polarised): 5 s on 16 vCPUs (AMD EPYC).", "r²SCAN+rVV10 relaxation, 2 runs (30 atoms): 8 s (108 k-points, 2 steps) and 13 s (30 k-points, 9 steps) on 16 vCPUs.", "r²SCAN+rVV10 single point with band energies, 3 runs (30 atoms, 30 k-points): from 7 s (bands at 8 k-points) to 10 s (bands at 29 k-points) on 16 vCPUs, summing to 26 s.", "Together these used 15 vCPU-minutes."]}}